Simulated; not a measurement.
{"formula": "TlCuHfSe3", "space_group": "Cmcm", "property": "Seebeck coefficient against doping and temperature", "of": {"carriers": "holes"}, "method": {"name": "Boltzmann equation at a constant relaxation time, on r²SCAN's bands with spin–orbit coupling", "program": "The DFT code and BoltzTraP2 26.3.1", "known_error": "In our tests on 18 doped crystals with gaps under 1 eV in r²SCAN, it missed 76 measured coefficients by 24 μV/K in the median, and nine in ten by under 100. Our checks add no k-points between the lines that a note describes, so a value can occasionally be off by several times what they show, above all where many bands cross near an edge, as in a supercell."}, "notes": ["Each mass is that of one parabolic band with as many holes and the same conductivity or Seebeck coefficient. Those are of the holes alone, and count the undoped crystal's own among them.", "While one sign of carrier conducts, the coefficient depends on how the relaxation time changes with energy, and not on its length. The second set of values has scattering in proportion to the density of states, which in doped crystals missed measurements by more, nearly always falling short, and sometimes had the wrong sign.", "The highest power factor is sought among the dopings of 10¹⁷ to 10²¹ per cm³ that give the coefficient the carriers' own sign, and leave the Fermi level within 0.5 eV of the gap.", "Doping only moves the Fermi level in the static crystal's bands, which is crude at 10²¹ per cm³. Phonon drag and polarons are left out, and whether the crystal can be so doped or so heated isn't calculated.", "The remaining notes are on the crystal's structure and ground state.", "r²SCAN puts Cu's and Ag's filled d levels too high, so such a compound's gap is typically 0.6 to 1.1 eV too narrow, and can close."], "caution": "Some of these results are doubtful; see the notes after them.", "structure": {"cell": {"a": 3.848, "b": 14.698, "c": 10.142}, "sites": [["Tl", "4c", 0, 0.2516, 0.25], ["Cu", "4c", 0, 0.5375, 0.25], ["Hf", "4a", 0, 0, 0], ["Se", "4c", 0, 0.9355, 0.25], ["Se", "8f", 0, 0.3758, 0.549]], "relaxed_in": "r²SCAN", "starting_structure": "a calculated one from the Materials Project"}, "values": {"net_doping_per_cm3": [1e+18, 1e+19, 1e+20, 1e+21], "seebeck_coefficient_microvolt_per_K": {"300 K": [503, 306, 120, 23], "600 K": [538, 374, 180, 48], "900 K": [65, 343, 222, 76]}, "seebeck_coefficient_with_scattering_by_density_of_states_microvolt_per_K": {"300 K": [468, 274, 103, -12], "600 K": [532, 349, 157, -8], "900 K": [295, 357, 189, 7]}, "seebeck_coefficient_by_axis_microvolt_per_K": {"a": {"300 K": [503, 306, 119, 15], "600 K": [528, 372, 178, 36], "900 K": [-7, 320, 216, 62]}, "b": {"300 K": [418, 218, 19, 243], "600 K": [135, 332, 199, 264], "900 K": [-537, null, 462, 270]}, "c": {"300 K": [504, 308, 123, 36], "600 K": [569, 380, 187, 64], "900 K": [419, 411, 235, 93]}}, "conductivity_over_relaxation_time_1e18_per_ohm_m_s": {"300 K": [0.054, 0.54, 5.0, 29], "600 K": [0.05, 0.47, 4.5, 29], "900 K": [0.23, 0.48, 4.0, 27]}, "conductivity_over_relaxation_time_by_axis_1e18_per_ohm_m_s": {"a": {"300 K": [0.12, 1.2, 11, 58], "600 K": [0.11, 1.0, 9.7, 56], "900 K": [0.55, 1.0, 8.5, 52]}, "b": {"300 K": [0.00071, 0.0065, 0.027, 0.42], "600 K": [0.00045, 0.0031, 0.021, 1.0], "900 K": [0.013, 0.0079, 0.042, 1.6]}, "c": {"300 K": [0.044, 0.43, 4.0, 29], "600 K": [0.04, 0.39, 3.7, 29], "900 K": [0.13, 0.38, 3.4, 27]}}, "undoped_seebeck_coefficient_microvolt_per_K": {"300 K": null, "600 K": 9, "900 K": -17}, "undoped_seebeck_coefficient_with_scattering_by_density_of_states_microvolt_per_K": {"300 K": 261, "600 K": 329, "900 K": 253}, "undoped_seebeck_coefficient_by_axis_microvolt_per_K": {"a": {"300 K": null, "600 K": -83, "900 K": -91}, "b": {"300 K": -1095, "600 K": -742, "900 K": -564}, "c": {"300 K": 780, "600 K": 519, "900 K": 397}}, "undoped_conductivity_over_relaxation_time_1e18_per_ohm_m_s": {"300 K": 6e-06, "600 K": 0.014, "900 K": 0.23}, "undoped_conductivity_over_relaxation_time_by_axis_1e18_per_ohm_m_s": {"a": {"300 K": 1.4e-05, "600 K": 0.035, "900 K": 0.55}, "b": {"300 K": 4.8e-07, "600 K": 0.00078, "900 K": 0.014}, "c": {"300 K": 3.4e-06, "600 K": 0.0073, "900 K": 0.12}}, "undoped_carriers_of_each_sign_per_cm3": {"300 K": 62000000000000.0, "600 K": 1.6e+17, "900 K": 2.9e+18}, "fermi_level_below_the_valence_band_top_eV": {"300 K": [-0.09, -0.03, 0.06, 0.34], "600 K": [-0.23, -0.11, 0.03, 0.33], "900 K": [-0.3, -0.21, -0.02, 0.3]}, "conductivity_mass_in_electron_masses": {"300 K": [0.52, 0.52, 0.57, 0.96], "600 K": [0.59, 0.6, 0.63, 0.99], "900 K": [0.67, 0.68, 0.71, 1.0]}, "seebeck_mass_in_electron_masses": {"300 K": [1.1, 1.1, 0.97, 0.76], "600 K": [0.92, 0.92, 0.87, 0.81], "900 K": [0.86, 0.86, 0.84, 0.88]}, "highest_power_factor_over_relaxation_time_1e10_W_per_m_K2_s": {"300 K": 7.8, "600 K": 15, "900 K": 21}, "doping_at_that_power_factor_per_cm3": {"300 K": 5e+19, "600 K": 1e+20, "900 K": 2e+20}, "seebeck_coefficient_at_that_power_factor_microvolt_per_K": {"300 K": 167, "600 K": 171, "900 K": 171}, "gap_of_these_bands_eV": 0.68}, "ground_state": {"method": "r²SCAN", "program": "dft", "energy_above_hull_meV_per_atom": 0, "magnetic_order": "none"}, "notes_on_the_results": {"notes": ["The undoped crystal's own electrons and holes change the coefficient by 10 μV/K or more up to 10¹⁸ per cm³ at 600 K and up to 10¹⁹ at 900 K, and the second set's often at heavier doping and lower temperature too. Those values hang on the gap, and on giving electrons and holes the same relaxation time. r²SCAN usually makes a gap too narrow. HSE06 gives these bands a gap of 1.19 eV.", "The bands have a gap of 0.68 eV, against a gap of 0.71 eV without spin–orbit coupling.", "Within 0.3 eV of their top, the valence bands have maxima at the zone-boundary point k = (0, 1, 0) (one valley). Here k is in the reciprocal axes of the conventional cell. Valleys with a barrier of under 15 meV between them count as one. Where two bands cross, the interpolation can make the crossing look like a valley.", "The sums count the calculated bands' states within 1.2 eV of the band edges, with BoltzTraP2's limit on the Fermi function's argument (fd._FD_XMAX) set to 60. For the second set, our script finds the mean squared velocity at each energy in bins of 0.005 meV, on up to eight randomly shifted k-meshes.", "BoltzTraP2 interpolated the bands from 533 k-points that symmetry leaves distinct, and misses further points near the edges by about 1 meV. The crystal's lattice planes lie up to 10.1 Å apart, so each k-point near a band edge was put on a line of 12 across the zone, at right angles to those planes. As a check, the sums were repeated with lines of half as many, and with a Fourier series that is smoother from one line to the next, each time with other random shifts. That changes the given tables of Seebeck coefficients and conductivities by 5% or less, with a coefficient's size taken as at least 86 μV/K and at most 500. Any that it changes by over 5%, or doesn't give, is null, as is an axis's coefficient wherever its conductivity is. So is any mass or power factor that rests on one, or itself changes by over 10%, or whose best doping isn't settled.", "The undoped values hang on the gap, and the coefficient above all on the assumption that electrons and holes have the same relaxation time. At 900 K the two sets disagree even in its sign, so the bands alone don't settle it. At 300 K they hold only for a perfect crystal, since a real one's defects can outnumber so few carriers.", "The values without an axis are for grains of all orientations side by side. It can conduct under 5% as well along b as it does at best, so the coefficient there is of little use, and a few carriers of the other sign can set it."]}, "run_times": {"this_property": ["r²SCAN+SOC single point with band energies, 3 runs (12 atoms, 81 k-points): from 26 s (bands at 34 k-points) to 51 s (bands at 140 k-points) on 16 vCPUs (AMD EPYC), summing to 2.0 min.", "r²SCAN+SOC single point with band energies, 2 runs (12 atoms, 81 k-points): 77 s (bands at 146 k-points) and 3.9 min (bands at 145 k-points) on 16 vCPUs (Intel Xeon).", "BoltzTraP2, band interpolation and Boltzmann transport, 3 runs (12 atoms, 11 bands): from 9 s (389 irreducible k-points) to 10 s (533 irreducible k-points) on 4 vCPUs (Intel Xeon), summing to 28 s.", "BoltzTraP2, band interpolation and search for valleys (12 atoms, 11 bands, 248 irreducible k-points): 2 s on 4 vCPUs (Intel Xeon).", "Together these used 2.0 vCPU-hours."]}}